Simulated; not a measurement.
{"formula": "CaLaPtAu", "space_group": "F-43m", "property": "plasma frequency and Fermi velocity", "method": {"name": "r²SCAN", "program": "The DFT code and BoltzTraP2 26.3.1", "known_error": "In our tests on 28 metals, its plasma frequencies missed the measured ones by 13% in the median and were mostly too high, most of all in the magnets Fe and FeSn, at 1.7 and 2.6 times the measured."}, "notes": ["BoltzTraP2 interpolated the bands from 195 irreducible k-points. The sums over the Fermi surface are at 300 K, without spin–orbit coupling. The plasma frequency is Drude's, unscreened. All electrons are taken to have one mean free path λ, which isn't calculated. Correlations that make electrons heavier are left out."], "values": {"plasma_frequency_eV": 5.19, "rms_fermi_velocity_1e5_m_per_s": 6.51, "resistivity_times_mean_free_path_1e-16_ohm_m2": 12.1}, "structure": {"cell": {"a": 7.259}, "sites": [["Ca", "4a", 0, 0, 0], ["La", "4b", 0.5, 0.5, 0.5], ["Pt", "4c", 0.25, 0.25, 0.25], ["Au", "4d", 0.75, 0.75, 0.75]], "relaxed_in": "r²SCAN", "starting_structure": "a calculated one from the Alexandria database"}, "ground_state": {"method": "r²SCAN", "program": "dft", "energy_above_hull_meV_per_atom": 91, "magnetic_order": "none"}, "notes_on_the_results": {"notes": ["On their own k-mesh, these sums have 0.58 states per eV and atom at the Fermi level."]}, "run_times": {"this_property": ["r²SCAN single point with band energies, 5 runs (4 atoms, 8×8×8 k-mesh): from 10 s (bands at 35 k-points) to 25 s (bands at 320 k-points) on 4 vCPUs (Intel Xeon), summing to 86 s.", "BoltzTraP2, band interpolation and Boltzmann transport, 3 runs (4 atoms, 3 bands): from 8 s (35 irreducible k-points) to 11 s (84 irreducible k-points) on 4 vCPUs (AMD EPYC), summing to 28 s.", "Together these used 7.6 vCPU-minutes."]}}